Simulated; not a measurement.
{"step": "O3* → O2* + O*", "covered_by": "dmbd*, 2 in the cell, or 1.2 a nm²", "abbreviations": {"dmbd": "2,3-dimethylbutadiene, C6H10"}, "face": "Ru(10-15)", "about": "Part of a network of reactions for the thermal atomic layer deposition of Ru on itself. The slab was cut from the crystal at rev-vdW-DF2's lattice (a = 2.711, c = 4.276 Å), and is 7.2 Å thick, with its lowest 50% of atoms held. It has narrow (0001) terraces, between steps of both close-packed sorts. In rev-vdW-DF2's tests of this slab with Cl, CO and an adatom, a finer k-mesh than the energies' moved an energy of adsorption by up to 0.01 eV (0.6%), a wider cell (where the site was the same) by 0.01 eV (0.6%), and more held layers by 0.13 eV (7.0%), where the percentages are of those energies' mean size.", "method": "Plane-wave PAW DFT in our DFT code. rev-vdW-DF2 made the structures and vibrations, from starts that learned potentials proposed, and r²SCAN+rVV10, optB88-vdW and RPBE are single points on those structures. optB88-vdW is close kin to rev-vdW-DF2, so their agreement shows little. RPBE has no dispersion, so it binds large fragments too weakly, to the slab and to each other. A star marks what is adsorbed. Energies are electronic, with no zero-point energy unless they say so. PET-MAD ran with D3 dispersion. The slab is Ru100, with its lowest 50 atoms held, in a cell of 1.69 nm² by 25 Å, with a dipole correction. Its k-mesh is 2×2 shifted for structures and 2×2 shifted for energies, which are extrapolated from a Gaussian smearing of 0.2 eV. Each energy had a search for lower electronic states. rev-vdW-DF2's also tested for a magnet, and the other methods have spin only where it found one. In a bond or a structure the slab's atoms are marked (s) and the layer's (l), and z is from the slab's highest atom under the layer alone. Atoms count as bonded within 1.22 times the sum of their covalent radii plus 0.1 Å, and hollows of different stacking aren't told apart. Wavenumbers are with the slab held still, so by the reduced mass the stretch of a bond to one of its atoms is too low, by up to about half where that atom is much the lighter. The layer is held still too, so the stretch of a heavy atom's bond to one of its light atoms can be several times too low. The layer's copies are spectators, and whatever the equation names is added to them. Every structure has that same count, which stay whole on the slab but are arranged anew, and its energy is taken against the layer alone, as its own search arranged it, which needn't be the lowest way. What is added can squeeze the spectators into the rest of a small cell, which can cost more than on a wide face at this coverage. Only a metal atom that is added, bare or in a complex, may bond to spectators, and not if one of its ligands is their like. Any other bond to one counts as another species, and so as another step. Whether such a layer would form, or last at a process's temperature, isn't tested here. Each reactant and product is at its lowest found, in a cell of its own with the whole layer. But O3* was sought by landing the free molecule, so a lower form may lie behind a barrier. A path may pass through such a form, and the values still count from the given one.", "the_layer_alone_in_rev-vdW-DF2": {"copies_by_their_bonds": {"C to 1 Ru (×3); C to 2 Ru": 1, "C to 1 Ru (×2); C to 2 Ru (×2)": 1}}, "search": "The learned potential PET-MAD began 18 scans and 40 guesses with the bonds half made, tried tops in 64 further arrangements of the spectators, and refined the lowest. DFT tried 3 of its lowest paths, and a lower one may exist. Moves between sites, of the spectators too, are taken to be faster than the step.", "known_errors": ["Against 15 barriers of small molecules on Ru, Rh, Ir and NiAl, derived from measurements (three are those of functionals that match molecular beams, one of them RPBE), the mean absolute error was 0.41 eV (46% of the mean size) in rev-vdW-DF2, 0.50 (55%) in r²SCAN+rVV10, 0.35 (39%) in optB88-vdW and 0.16 (18%) in RPBE. On average rev-vdW-DF2 put the 7 from the gas 0.56 eV (77%) too low, the 5 splittings on the surface 0.29 eV (31%) too low and the 3 recombinations 0.28 eV (22%) too high. In rev-vdW-DF2, 29 differences between them of over 0.2 eV (0.87 on average) were 58% off, and 86% had the right sign. So rev-vdW-DF2 missed our pass mark (0.2 eV and 25%, with differences under 50% off and 85% right in sign). RPBE met it. Trends between faces are barely tested. No measured case had a halogen, a precursor or a large ligand, or was on Mo or a silicide.", "That check is of clean faces. Among spectators only two values were checked, water's binding among O on Ru and CO's barrier to burning among O on Rh (with 0.44 of a layer, against the measured 0.5), and the mean absolute error was 0.18 eV (20% of the mean size) in rev-vdW-DF2, 0.33 (37%) in r²SCAN+rVV10, 0.18 (21%) in optB88-vdW and 0.27 (30%) in RPBE. These are too few for a pass.", "A lower arrangement may exist. A fragment that is no step's reactant has seldom had such a start.", "Of 161 random states and tops on covered faces, a search twice as long from another seed found one lower by over 0.1 eV for 29 (18%), by 1.12 eV at most, and only a higher one for 25. It found one for 1 of the 2 that had none.", "In 14 random cases with no spin in the narrower cells, VASP's r²SCAN+rVV10 gave the saddles' heights over their two ends within 0.008 eV of this program's on average (1.0% of their mean size), and 0.04 eV at worst."], "outcome": "On the lowest proposed path DFT found no saddle, and its start relaxed straight to the products. The top is no stationary point: DFT relaxed it with its reacting coordinates held where PET-MAD's path was highest, and with springs on any other bond within the adsorbate that was about to part.", "reaction_energy_eV": {"covered": {"rev-vdW-DF2": -6.81, "r²SCAN+rVV10": -7.24, "optB88-vdW": -6.83, "RPBE": -6.21, "range": "1.03 eV, 15% of their mean size (0.43 eV without RPBE)", "signs": "agree"}}, "in_rev-vdW-DF2": {"apart": {"O3*": "it lies clear of the slab", "O*": "O to 2 Ru", "O2*": "O to 1 Ru (×2)"}, "along_the_path": {"top": {"eV_against_the_top_on_the_structures_mesh": 0.0, "parting_O1–O2_Å": 1.37, "bonded": "O to 1 Ru (×2)"}, "after": {"eV_against_the_top_on_the_structures_mesh": -1.59, "parting_O1–O2_Å": 3.4, "bonded": "O to 2 Ru (×2)"}}, "at_the_top": {"bonds_to_the_slab_Å": {"O1–Ru(s)": [1.93], "O3–Ru(s)": [1.88]}, "own_bonds_Å": {"O1–O2": 1.37, "O2–O3": 1.52}, "bader_charge_e": -0.91, "bader_charges_e": {"O1": -0.42, "O2": -0.01, "O3": -0.48}, "work_function_eV": {"the_layer_alone": 4.11, "with_it": 4.39}, "wavenumbers_cm-1": "346i 28 116 146 169 397 476 536 818", "to_the_nearest_spectators_Å": ["O1–H(l) 2.40", "O1–C(l) 4.48"], "structure_Å": "O1 0.00 0.00 1.74; O2 0.38 -1.09 2.48; O3 1.06 -2.18 1.67; Ru(s) 0.21 0.37 -0.14; Ru(s) 1.52 -2.02 -0.14; H(l) -1.35 1.89 2.37; C(l) 3.69 2.46 2.35"}}, "notes": ["On the clean face's lowest proposed path DFT found no saddle, as it only falls towards the products, so there is no top to compare.", "O3* is bound differently on the clean face (O to 1 Ru (×2)), so the two faces' values are of unlike states.", "Some of the clean face's values are from a cell of another width.", "Where a top lies below the reactants or the products, the barrier is only the rise to the higher of those."], "doubts": ["The barrier to getting through the layer from the gas has no estimate here, and may be what limits this step.", "Some of these results are doubtful; see the notes after them."], "notes_on_the_results": {"doubts": ["O3* has no bond to the surface, but a Bader charge of -0.43 e in rev-vdW-DF2. The energy of such a transfer of charge depends on the cell's area, and these functionals tend to overstate it.", "In rev-vdW-DF2 4 of 5 starts of O3* didn't stay as they were. The lowest of those became O2* + O*, 6.13 eV below the given state, which may be short-lived.", "On PET-MAD 25 of 56 starts of O3* broke up, so it may split where it reaches the slab, as most of those starts put it in a ready hole in the layer. Its state is only the lowest that stayed whole.", "In rev-vdW-DF2 1 of 2 starts of O3* on the clean face didn't stay as they were. The lowest of those became O2* + O*, 2.28 eV below the given state, which may be short-lived.", "On PET-MAD 47 of 48 starts of O3* on the clean face broke up, so it may split as it lands. Its state is only the lowest that stayed whole.", "In rev-vdW-DF2 1 of 4 starts of O2* didn't stay as they were. The lowest of those became 2 O*, 1.69 eV below the given state, which may be short-lived.", "On PET-MAD 8 of 56 starts of O2* broke up, so it may split where it reaches the slab, as most of those starts put it in a ready hole in the layer. Its state is only the lowest that stayed whole."]}, "run_times": ["a search for a fragment's layers with the learned potential PET-MAD (180 atoms): 2,942 s on 16 vCPUs (AMD EPYC).", "anneals by molecular dynamics, and relaxations with a learned potential, and not DFT (132 atoms): 115 s on one shared H100.", "relaxations with a learned potential, and not DFT (132 atoms): 2 s on one shared H100.", "rev-vdW-DF2 relaxation of a slab in our DFT code, 4 runs (132 atoms): 190 to 670 s each on 16 vCPUs (AMD EPYC, Intel Xeon).", "rev-vdW-DF2 single point on a slab in our DFT code, with a search for lower electronic states, 3 runs (132 to 135 atoms): 56 to 688 s each on 16 vCPUs (AMD EPYC).", "a search for a fragment's poses with the learned potential PET-MAD (103 atoms): 1,063 s on 16 vCPUs (AMD EPYC).", "a search for a step's saddles with the learned potential PET-MAD, 2 runs (103 to 135 atoms): 2,636 to 3,532 s each on 16 vCPUs (AMD EPYC, Intel Xeon).", "a search for a fragment's poses among spectators with the learned potential PET-MAD (135 atoms): 1,052 s on 16 vCPUs (Intel Xeon).", "rev-vdW-DF2 search for a saddle and its ends in our DFT code, with the learned potential PET-MAD choosing the steps (135 atoms): 4,649 s on 16 vCPUs (AMD EPYC).", "r²SCAN+rVV10 single point on a slab in our DFT code, with a search for lower electronic states, 2 runs (132 to 135 atoms): 345 to 564 s each on 16 vCPUs (AMD EPYC, Intel Xeon).", "optB88-vdW single point on a slab in our DFT code, with a search for lower electronic states, 2 runs (132 to 135 atoms): 97 to 117 s each on 16 vCPUs (AMD EPYC, Intel Xeon).", "RPBE single point on a slab in our DFT code, with a search for lower electronic states, 2 runs (132 to 135 atoms): 42 to 82 s each on 16 vCPUs (AMD EPYC).", "rev-vdW-DF2 force constants of an adsorbate by finite differences in our DFT code (135 atoms): 950 s on 16 vCPUs (Intel Xeon)."]}